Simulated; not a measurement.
{"formula": "Ca2CoTeO6", "space_group": "P2_1/c", "property": "dielectric response", "method": {"name": "r²SCAN+U (U = 2.3 eV on Co) finite displacements for the vibrations and the Born charges, by forces and Berry phases, and HSE06 perturbation theory for the electronic permittivity, at 0 K, in its magnetic order and averaged over that order's domains", "program": "dft", "known_error": "In our tests of this method on magnetic insulators in which HSE06 gave a value, most of them with a U, the electronic permittivity was typically 5% from the measured one (12 crystals, whose mean errors reached 10%), and the static one typically 7% (15, many measured at room temperature, whose mean errors reached 21%)."}, "notes": ["Perturbation theory here doesn't take r²SCAN with spin, so the electronic permittivity is HSE06's, on the same structure.", "The indices and the reflectance, at normal incidence, hold well below the gap and above the vibrations, and the polarisability is by Clausius and Mossotti's relation. A single permittivity is a mean over directions, and the single index and the reflectance follow from the mean electronic permittivity. The principal indices are listed lowest first, and the birefringence is their spread.", "Tensors have x along a and y in the plane of a and b, and a Born tensor is that of the atom at its site's listed position, with a row for each direction of the field. An element's sites are numbered in the structure's order.", "The listed frequencies are harmonic, at Γ and transverse, with each degenerate set given once. Stability away from Γ wasn't calculated.", "The values leave out spin–orbit coupling.", "The remaining notes are on the crystal's structure and ground state.", "In our tests on oxides, the gap in r²SCAN with a U missed measured ones by 0.5 eV on average, and was about as often too wide as too narrow.", "r²SCAN+U can choose the wrong magnetic order, or give one to a crystal that really has none."], "values": {"static_permittivity": 13.2, "electronic_permittivity": 3.73, "ionic_permittivity": 9.52, "refractive_index": 1.93, "principal_refractive_indices": [1.923, 1.934, 1.936], "birefringence": 0.013, "reflectance_below_the_gap": 0.101, "electronic_polarisability_Å3_per_formula_unit": 13.4, "static_permittivity_tensor": [[12.0, 0, 0], [0, 12.9, 0], [0, 0, 14.9]], "electronic_permittivity_tensor": [[3.72, 0, 0.02], [0, 3.74, 0], [0.02, 0, 3.73]], "born_charges_e": [{"site": "Ca", "mean": 2.45, "tensor": [[2.5, 0.09, 0.06], [0.16, 2.47, 0], [-0.03, 0.08, 2.4]]}, {"site": "Co", "mean": 2.45, "tensor": [[2.35, 0.15, -0.15], [-0.15, 2.55, -0.03], [0.28, 0.02, 2.45]]}, {"site": "Te", "mean": 5.03, "tensor": [[5.01, 0.24, 0.37], [-0.15, 5.06, -0.03], [-0.27, -0.08, 5.03]]}, {"site": "O1", "mean": -2.06, "tensor": [[-2.3, 0.46, -0.11], [0.53, -2.16, 0.03], [-0.05, -0.02, -1.71]]}, {"site": "O2", "mean": -2.07, "tensor": [[-2.06, -0.53, -0.16], [-0.5, -2.45, -0.23], [-0.09, -0.2, -1.71]]}, {"site": "O3", "mean": -2.06, "tensor": [[-1.81, 0.08, 0.1], [0.15, -1.66, 0.09], [0.16, 0.08, -2.72]]}], "infrared_active_frequencies_cm-1": [105, 126, 150, 152, 166, 175, 188, 199, 208, 218, 223, 225, 238, 254, 266, 287, 307, 319, 336, 366, 370, 381, 399, 420, 448, 452, 491, 626, 627, 640, 641, 643, 644], "permittivity_that_each_adds": [0.14, 0.56, 0.01, 0.21, 0.03, 0.11, 1.27, 0.38, 0.65, 0.01, 0.97, 0.93, 0.33, 0.63, 0.08, 0.05, 0.01, 0.01, 0.0, 0.15, 0.08, 0.62, 0.6, 0.85, 0.02, 0.03, 0.06, 0.03, 0.28, 0.22, 0.0, 0.2, 0.0], "other_optical_frequencies_cm-1": [155, 160, 171, 186, 196, 217, 218, 253, 256, 260, 302, 308, 388, 417, 446, 455, 460, 472, 557, 559, 566, 693, 700, 707], "highest_polar_longitudinal_frequency_cm-1": 738}, "measured": ["Measured: highest zone-centre phonon 725 cm⁻¹ (powder, 295 K, unpolarised Raman scattering)."], "structure": {"cell": {"a": 5.45, "b": 5.613, "c": 9.418, "beta": 125.03}, "sites": [["Ca", "4e", 0.2348, 0.0548, 0.7487], ["Co", "2a", 0, 0, 0], ["Te", "2d", 0.5, 0, 0.5], ["O", "4e", 0.1676, 0.1914, 0.454], ["O", "4e", 0.2607, 0.7168, 0.4468], ["O", "4e", 0.3568, 0.0331, 0.2602]], "relaxed_in": "r²SCAN+U (U = 2.3 eV on Co)", "starting_structure": "a calculated one from the Materials Project"}, "ground_state": {"method": "r²SCAN+U", "program": "dft", "energy_above_hull_meV_per_atom": 0, "magnetic_order": "antiferromagnetic"}, "notes_on_the_results": {"notes": ["Of the 9.52 that the ions add to the mean permittivity, 1.27 comes from the vibration at 188 cm⁻¹ (kinetic energy 64% Ca, 18% O and 11% Te), 0.97 from that at 223 cm⁻¹ (68% Co, 18% O and 11% Te) and 0.93 from that at 225 cm⁻¹ (66% Co and 21% O). The lowest vibration that adds 0.1 or more is at 105 cm⁻¹ (44% Te, 27% O and 25% Ca), and adds 0.14. The polar vibrations' mean frequency, weighted by what each adds and taken over inverse squares, is 221 cm⁻¹.", "The lowest optical vibration's kinetic energy is 44% Te, 27% O and 25% Ca, and the highest one's 100% O.", "The structure's symmetry forbids piezoelectricity.", "For comparison, the crystal was relaxed again and calculated wholly in PBEsol, with a U of 3.32 eV on Co. Its volume there is 0.8% smaller. That gives a mean electronic permittivity of 4.53 and a static one of 14.9, with the lowest vibration at 99 cm⁻¹. That relaxation, and any run in PBEsol with phonons or Berry phases, count in this record's times, but not in its values."]}, "run_times": {"this_property": ["r²SCAN+U finite-difference Γ-point phonons with their ground state (40 atoms, 32 k-points, spin-polarised): 4.7 h on 16 vCPUs (AMD EPYC).", "r²SCAN+U single point with Berry-phase polarisation, 61 runs (40 atoms, 4×4×4 k-mesh, spin-polarised): 4.4 to 9.4 min each on 16 vCPUs (AMD EPYC), summing to 7.8 h.", "HSE06 single point, with its SCF unconverged (40 atoms, 12 k-points, spin-polarised): 4.8 min on 16 vCPUs (AMD EPYC).", "HSE06 single point (40 atoms, 12 k-points, spin-polarised): 38 min on 16 vCPUs (AMD EPYC).", "HSE06 DFPT permittivity and Born charges with their ground state, with its SCF unconverged (40 atoms, 12 k-points, spin-polarised): 2.3 min on 32 vCPUs (AMD EPYC).", "HSE06 DFPT permittivity and Born charges with their ground state (40 atoms, 12 k-points, spin-polarised): 43 min on 32 vCPUs (AMD EPYC).", "PBEsol+U single point, 3 runs (40 atoms, spin-polarised): from 17 s (24 k-points) to 40 s (90 k-points) on 16 vCPUs (AMD EPYC), summing to 75 s.", "PBEsol+U search for the lowest filling of the orbitals (40 atoms, 8 k-points, spin-polarised, light settings): 3.0 min on 4 vCPUs (AMD EPYC).", "PBEsol+U relaxation (40 atoms, 24 k-points, spin-polarised, 6 steps): 32 s on 16 vCPUs (AMD EPYC).", "PBEsol+U single point with band energies, 2 runs (40 atoms, 90 k-points, spin-polarised): 42 s (bands at 15 k-points) and 2.0 min (bands at 112 k-points) on 16 vCPUs (AMD EPYC).", "PBEsol+U DFPT Γ-point phonons, permittivity and Born charges with their ground state (40 atoms, 36 k-points, 4×4×4 k-mesh for the field's response in a reduced basis, spin-polarised): 7.7 h on 16 vCPUs (AMD EPYC).", "Together these used 358 vCPU-hours."]}}